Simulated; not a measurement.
{"formula": "Ge5SbTe7", "space_group": "Cm", "property": "Bader charges", "method": {"name": "r²SCAN+rVV10, with Bader's analysis of the density", "program": "our DFT code", "known_error": "In our tests on over 100 crystals, our DFT code's and VASP's mean charges of an element differed by 0.01 e in the median, and by about 0.3 e at most, in perchlorates, where our DFT code's match a calculation with all the electrons."}, "notes": ["Sites are numbered by element in the order of the structure's list, and are given only where an element's atoms differ by 0.05 e or more.", "A Bader charge is not an oxidation state: in a salt it's usually smaller, and in an alloy it also counts how the atoms share the space.", "Our own script averages the atoms' charges, and gives any maximum of the density on a bond between two like atoms of a non-metal or metalloid to those atoms.", "Electrons between the atoms, as in an electride, count as an atom's unless the density has a maximum there.", "The values leave out spin–orbit coupling."], "values": {"mean_charges_e": {"Ge": 0.4, "Sb": 0.55, "Te": -0.37}, "charges_of_unlike_sites_e": {"Te1": -0.4, "Te2": -0.35, "Te3": -0.35, "Te4": -0.34, "Te5": -0.38, "Te6": -0.37, "Te7": -0.35, "Te8": -0.4, "Te9": -0.36, "Te10": -0.38, "Te11": -0.34, "Te12": -0.36, "Te13": -0.38, "Te14": -0.37}, "mean_basin_volumes_Å3": {"Ge": 20.0, "Sb": 27.6, "Te": 33.9}}, "structure": {"cell": {"a": 13.986, "b": 4.126, "c": 25.34, "beta": 92.38}, "sites": [["Ge", "2a", 0, 0, 0], ["Ge", "2a", -0.0019, 0, 0.3467], ["Ge", "2a", 0.1555, 0, 0.7847], ["Ge", "2a", 0.1744, 0, 0.5656], ["Ge", "2a", 0.2779, 0, 0.2761], ["Ge", "2a", 0.2804, 0, 0.06], ["Ge", "2a", 0.4405, 0, 0.8441], ["Ge", "2a", 0.4612, 0, 0.497], ["Ge", "2a", 0.7227, 0, 0.4135], ["Ge", "2a", 0.7266, 0, 0.9187], ["Sb", "2a", 0.5396, 0, 0.1708], ["Sb", "2a", 0.889, 0, 0.6428], ["Te", "2a", 0.0838, 0, 0.4603], ["Te", "2a", 0.0984, 0, 0.8892], ["Te", "2a", 0.1897, 0, 0.1688], ["Te", "2a", 0.2535, 0, 0.6732], ["Te", "2a", 0.3516, 0, 0.3879], ["Te", "2a", 0.3769, 0, 0.962], ["Te", "2a", 0.5342, 0, 0.7499], ["Te", "2a", 0.5482, 0, 0.5994], ["Te", "2a", 0.6234, 0, 0.3157], ["Te", "2a", 0.6562, 0, 0.0259], ["Te", "2a", 0.8157, 0, 0.5344], ["Te", "2a", 0.8203, 0, 0.8127], ["Te", "2a", 0.9008, 0, 0.248], ["Te", "2a", 0.9265, 0, 0.1006]], "relaxed_in": "r²SCAN+rVV10", "starting_structure": "a calculated one from the Alexandria database"}, "ground_state": {"method": "r²SCAN+rVV10", "program": "our DFT code", "energy_above_hull_meV_per_atom": 59, "magnetic_order": "none"}, "run_times": {"this_property": ["Our DFT code, r²SCAN+rVV10 single point with Bader charges (26 atoms, 144 k-points): 1.8 min on 16 vCPUs (AMD EPYC)."]}}